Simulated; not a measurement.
{"formula": "ZrTi3C2S2", "space_group": "P3m1", "property": "optical response and colour of a metal", "method": {"name": "r²SCAN", "program": "dft", "known_error": "In our tests on 21 metals, its reflectance near 633 nm missed the measured one by 4 percentage points in the median, but by 19 to 28 in copper, TiN and AuAl₂, and in an earlier test by 38 in VN."}, "notes": ["The spectrum is that of independent particles, without local fields or spin–orbit coupling. The free electrons' damping isn't calculated, but taken as 0.1 eV. The transitions between bands are smeared by 0.1 eV, and their lifetimes, which would smooth peaks and dips, are left out.", "A reflectance is a flat surface's at normal incidence, and the colour is that of its mirror reflection in daylight. They and ε are means over polarisations. The film is free-standing and has that mean ε, and the sunlight is AM1.5G. The sphere is far smaller than the wavelength, and a value for a range is a mean over photon energy. The dip is the lowest clear local minimum from 390 to 750 nm, and its place is only rough.", "The lowest plasmon is taken as the first energy at which ε₁ rises through zero with an ε₂ under 2, or under 5 if that zero is sharp. The strongest peak of energy loss can lie far higher. Over 8 eV ε₁ often grazes zero, so the plasmon can be many eV wide, and another zero could have counted. Its energy hasn't been tested against measurement."], "values": {"unscreened_plasma_energy_of_free_electrons_eV": 2.7, "least_unscreened_plasma_energy_over_polarisations_eV": 2.16, "polarisation_of_plasmon_and_onset": "across c", "lowest_plasmon_eV": 9.35, "interband_onset_eV": null, "reflectance_percent": {"450 nm": 34, "550 nm": 43, "633 nm": 49, "650 nm": 49}, "permittivity_at_633_nm": {"ε1": 0.62, "ε2": 13}, "dip_in_reflectance": {"wavelength_nm": 440, "reflectance_percent": 34}, "interband_ε2": {"0.5 eV": 58, "0.75 eV": 48, "1 eV": 36, "1.25 eV": 27, "1.5 eV": 17, "2 eV": 13, "3 eV": 9.4, "5 eV": 12}, "colour_CIELAB": {"L*": 72, "a*": 1, "b*": 11, "C*": 11}, "sunlight_absorbed_by_an_opaque_piece_percent": 48, "daylight_through_a_10_nm_film_percent": 37, "width_of_hyperbolic_range_eV": 0.0, "absorption_of_a_small_sphere_in_water_um2_per_um3": {"400 to 700 nm": 19, "700 to 1350 nm": 6.4}, "mean_interband_ε2_from_800_to_2500_nm": 36}, "structure": {"cell": {"a": 3.264, "c": 11.47}, "sites": [["Zr", "1a", 0, 0, 0], ["Ti", "1a", 0, 0, 0.3091], ["Ti", "1b", "1/3", "2/3", 0.4999], ["Ti", "1b", "1/3", "2/3", 0.7931], ["C", "1c", "2/3", "1/3", 0.4043], ["C", "1c", "2/3", "1/3", 0.8866], ["S", "1a", 0, 0, 0.6464], ["S", "1b", "1/3", "2/3", 0.1626]], "relaxed_in": "r²SCAN", "starting_structure": "a calculated one from the Open Quantum Materials Database"}, "ground_state": {"method": "r²SCAN", "program": "dft", "energy_above_hull_meV_per_atom": 27, "magnetic_order": "none"}, "notes_on_the_results": {"notes": ["The free electrons' plasma energy is 2.70 eV (2.9 across c and 2.2 along c). The plasmon is given for light polarised across c, where the crystal conducts best. That polarisation's ε₁ first rises through zero at 2.41 eV, but with an ε₂ of 7.8 that is too damped to count as a plasmon. The lowest zero that is sharp, or has little loss, is the plasmon at 9.35 eV.", "Up to 8 eV, the mean ε₂ of the transitions between bands has a local peak of 12 at 5.2 eV. For light polarised across c, the ε₂ of the transitions between bands is already over 1 at 0.3 eV, the lowest energy that is looked at, so no onset is given. A clear window, in which it stays under 1 just above the plasmon, is looked for only where the plasmon lies under 5 eV.", "At 633 nm, by axis, ε is −2.9 + 11i across c and 7.6 + 16i along c. Depending on the polarisation, it reflects 50% across c and 45% along c, a contrast of 5 points.", "Between 0.5 and 5 eV, a small sphere of it in water absorbs with its most prominent peak at 2.51 eV, where its cross-section for each volume is 23 μm² per μm³ and ε is 0.69 + 7.2i for the polarisation that absorbs most. By 5 eV that cross-section has risen further, to 35. The sphere's plasmon needs ε₁ near −3.5 and a small ε₂.", "From 0.37 eV to 2.41 eV, ε₁ is negative for one polarisation and positive for another, and that is the widest of several such stretches. But to count as hyperbolic it has to be larger in size than ε₂ in both, and no such range is 0.05 eV wide. Within that stretch it comes nearest at 1.66 eV, where ε is −6.4 + 13i across c and 7.4 + 16i along c."]}, "run_times": {"this_property": ["r²SCAN single point with independent-particle optics (8 atoms, 676 k-points, 89 bands, k·p interpolation between the k-points): 64 s on 4 vCPUs (AMD EPYC)."]}}